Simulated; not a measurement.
{"formula": "YAgAu3", "space_group": "P2_1/m", "property": "Mössbauer parameters", "of": {"nucleus": "197Au"}, "method": {"name": "r²SCAN", "program": "dft", "known_error": "Those of linear gold(I) were 11 to 38% too small, and those of square-planar gold(III) up to 1.9 mm/s off, most of all where the measured one is near zero."}, "notes": ["Spin–orbit coupling is left out, which can move the gradients at and beside Au. In our tests it moved some heavy elements' by next to nothing, and Bi's in Bi₂Se₃ by over half.", "Where the asymmetry is near 1, the signs and Vzz's axis say little.", "The line was fitted to shifts from −1.47 to +2.45 mm/s, so one outside that range may be further off."], "structure": {"cell": {"a": 5.181, "b": 5.023, "c": 7.855, "beta": 108.43}, "sites": [["Y", "2e", 0.0768, 0.25, 0.3015], ["Ag", "2e", 0.302, 0.25, 0.7171], ["Au", "2e", 0.4769, 0.25, 0.099], ["Au", "2e", 0.6802, 0.25, 0.501], ["Au", "2e", 0.8822, 0.25, 0.8986]], "relaxed_in": "r²SCAN", "starting_structure": "a calculated one from the Alexandria database"}, "values": {"sites": {"Au1": {"isomer_shift_mm_per_s": null, "quadrupole_splitting_mm_per_s": 1.04, "Vzz_1e21_V_per_m2": 9.76, "asymmetry": 0.02, "Vzz_axis": "at 80° to its shortest bond (to Ag)"}, "Au2": {"isomer_shift_mm_per_s": null, "quadrupole_splitting_mm_per_s": -1.13, "Vzz_1e21_V_per_m2": -10.6, "asymmetry": 0.16, "Vzz_axis": "towards a neighbouring Au"}, "Au3": {"isomer_shift_mm_per_s": null, "quadrupole_splitting_mm_per_s": 0.77, "Vzz_1e21_V_per_m2": 6.3, "asymmetry": 0.99}}}, "ground_state": {"method": "r²SCAN", "program": "dft", "energy_above_hull_meV_per_atom": 55, "magnetic_order": "none"}, "notes_on_the_results": {"notes": ["The parameters are for atoms at rest. Velocities are for the γ ray of 77.3 keV. The splitting has the sign of eQVzz, for the ground level's tabulated quadrupole moment Q of +547 mb (Stone, IAEA, INDC(NDS)-0833, 2021). A site's number counts its element's sites in the structure's order.", "At Au1 the isomer shift comes out as +2.08 mm/s.", "At Au2 the isomer shift comes out as +4.55 mm/s.", "At Au3 the isomer shift comes out as +3.18 mm/s.", "At Au3 the asymmetry is so near 1 that the quadrupole splitting and Vzz have no sign.", "By Löwdin's projections in the DFT code, Au1's d orbitals hold 9.73 electrons, and dxy + dx²−y² − (dxz + dyz)/2 − dz² is +0.03, with z along the axis of Vzz; Au2's d orbitals hold 9.66 electrons, and dxy + dx²−y² − (dxz + dyz)/2 − dz² is 0.00, with z along the axis of Vzz; Au3's d orbitals hold 9.70 electrons, and dxy + dx²−y² − (dxz + dyz)/2 − dz² is +0.01, with z along the axis of Vzz. These counts move charge from anions to cations, so they compare only between sites with like neighbours, and to about 0.03 electron. A positive imbalance makes Vzz more positive, but uneven p orbitals, which aren't counted, often outweigh it.", "The isomer shift is against a source in Pt, from the density at the nucleus by a straight line that is fitted to the measured shifts of 12 sites. It misses those by nearly a fifth of their range, so the shift isn't given as a value."]}, "run_times": {"this_property": ["r²SCAN single point with electric field gradients (10 atoms, 2,016 k-points): 71 s on 16 vCPUs (Intel Xeon).", "r²SCAN single point with electric field gradients on a coarser k-mesh as a check (10 atoms, 960 k-points): 75 s on 16 vCPUs (Intel Xeon).", "r²SCAN single point (10 atoms, 490 k-points): 25 s on 16 vCPUs (AMD EPYC).", "Together these used 46 vCPU-minutes."]}}